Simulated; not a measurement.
{"material": "Al₀.₅Ga₀.₅N/Al₀.₁₈₇₅Ga₀.₈₁₂₅N on AlN(0001)", "family": "junctions of wurtzite nitrides and oxides", "design": {"substrate": "AlN", "face": "0001", "first": "Al0.5Ga0.5N", "second": "Al0.1875Ga0.8125N"}, "junction": "Al₀.₅Ga₀.₅N/Al₀.₁₈₇₅Ga₀.₈₁₂₅N on AlN(0001)", "substrate": "AlN", "face": "0001", "method": "VASP. Each layer is strained to the substrate's lattice and relaxed in r²SCAN+rVV10. Its band edges are HSE06's, plus the shift that spin–orbit coupling gives the valence edge in r²SCAN. A superlattice of the two, relaxed in r²SCAN, lines them up. An alloy's conduction edge is the centre of its lowest unfolded valley.", "check_against_measurements": {"summary": "Against ten measured wurtzite junctions, all with GaN or ZnO as one side, changes in the barrier for holes were worse than predicting none. That comes from ScAlN on GaN, which missed a second-hand value (Jin et al., 2020, as quoted by Lonergan et al., 2026) by 0.79 eV. Our DFT code gives the same barrier within 0.01, and the cause is unchecked. Scandium was left out of these rules after that was seen. The other nine missed by 0.07 on average, where their measured barriers average only 0.11 and none is over 0.25, so they miss the bar too. Of four barriers for electrons, two came out at about half the measured value, and one at over twice it. Larger barriers are unchecked, and the gaps weren't scored.", "properties": {"barrier for electrons": {"bar": "missed, with only four measured junctions against the six needed, which were 0.18 eV off on barriers that average 0.33", "least_change_taken_as_resolved": "0.35 eV"}, "barrier for holes": {"bar": "missed, with an error in a change of 0.25 eV, or 0.09 without one junction with scandium, where predicting no change has 0.17 and the bar is half of that", "least_change_taken_as_resolved": "0.35 eV"}}, "failed": {"barrier for holes, counting one junction with scandium, which was then left out of the family": "an error in a change of 0.25 eV, against a bar of 0.09 and 0.17 for predicting no change"}}, "limits": "The atoms are at rest and the interfaces abrupt. Each layer is taken as coherent and uniform, whether or not it could be grown so. This method's gaps are mostly too small, by up to about 0.3 eV in cubic III–V compounds, 0.5 in cubic II–VI ones and 0.9 in ZnO, so it can close a narrow gap that is really open. On this polar face the layers' polarisation gives them fields. The barriers are the steps at the interfaces, without those. An alloy's small cell can split its top valence bands without any strain, which lifts its valence edge. The small cell also mixes the valleys, so the conduction edge can lie 0.3 eV above the cell's lowest level, and is then uncertain by about 0.1. The line-up is the mean over two cuts of the alloy's cell, of which the first is shown.", "definition": "A barrier is the step in energy that a carrier meets in passing from the first layer into the second, as the mean of the superlattice's two interfaces. For electrons it is the second layer's conduction edge less the first's, and for holes the first layer's valence edge less the second's.", "barriers_eV": {"HSE06": {"electrons": -0.383, "holes": -0.292}, "HSE06 with spin–orbit coupling": {"electrons": -0.383, "holes": -0.291}}, "alignment_as_calculated": "of type I, with both carriers in the second layer, though its smaller barrier is near enough to zero for the method's error to change the type", "fields_along_0001_in_the_superlattices_layers_MV_per_cm": [1.3, -1.7], "first_layer": {"material": "Al0.5Ga0.5N", "cell": "one special quasirandom structure of 32 atoms", "unstrained_a_by_Vegards_law_A": 3.142, "mean_strain_in_plane_percent": -1.27, "strain_along_growth_axis_percent": 0.79, "mean_tensile_stress_in_plane_GPa": -6.0, "mean_bond_lengths_A": {"Al–N": 1.881, "Ga–N": 1.932}, "band_gap_eV": {"HSE06": 4.369, "HSE06 with spin–orbit coupling": 4.367}, "HSE06_valleys_above_conduction_edge_eV": {"Γ": [0.0], "U": [1.34, 1.36, 1.35], "K": [1.73], "M": [2.31, 2.36, 2.34]}, "r2SCAN_splitting_of_top_two_valence_bands_by_strain_and_the_cells_low_symmetry_eV": 0.024, "structure_before_relaxing": {"cell_A": [[6.204, 0.0, 0.0], [-3.102, 5.373, 0.0], [0.0, 0.0, 10.23]], "symbols": ["Al", "N", "Al", "N", "Ga", "N", "Ga", "N", "Al", "N", "Al", "N", "Ga", "N", "Ga", "N", "Al", "N", "Ga", "N", "Al", "N", "Ga", "N", "Ga", "N", "Al", "N", "Ga", "N", "Al", "N"], "positions_A": [[-0.0, 1.791, 1.279], [-0.0, 1.791, 3.197], [1.551, 0.895, 3.836], [1.551, 0.895, 0.639], [-0.0, 1.791, 6.394], [-0.0, 1.791, 8.312], [1.551, 0.895, 8.952], [1.551, 0.895, 5.755], [-1.551, 4.477, 1.279], [-1.551, 4.477, 3.197], [-0.0, 3.582, 3.836], [-0.0, 3.582, 0.639], [-1.551, 4.477, 6.394], [-1.551, 4.477, 8.312], [-0.0, 3.582, 8.952], [-0.0, 3.582, 5.755], [3.102, 1.791, 1.279], [3.102, 1.791, 3.197], [4.653, 0.895, 3.836], [4.653, 0.895, 0.639], [3.102, 1.791, 6.394], [3.102, 1.791, 8.312], [4.653, 0.895, 8.952], [4.653, 0.895, 5.755], [1.551, 4.477, 1.279], [1.551, 4.477, 3.197], [3.102, 3.582, 3.836], [3.102, 3.582, 0.639], [1.551, 4.477, 6.394], [1.551, 4.477, 8.312], [3.102, 3.582, 8.952], [3.102, 3.582, 5.755]]}, "structure_after_relaxing": {"cell_A": [[6.204, 0.0, 0.0], [-3.102, 5.373, 0.0], [0.0, 0.0, 10.232]], "symbols": ["Al", "N", "Al", "N", "Ga", "N", "Ga", "N", "Al", "N", "Al", "N", "Ga", "N", "Ga", "N", "Al", "N", "Ga", "N", "Al", "N", "Ga", "N", "Ga", "N", "Al", "N", "Ga", "N", "Al", "N"], "positions_A": [[0.003, 1.789, 1.298], [0.032, 1.808, 3.186], [1.555, 0.896, 3.806], [1.553, 0.894, 0.707], [0.01, 1.792, 6.377], [0.005, 1.792, 8.314], [1.558, 0.897, 8.981], [1.589, 0.913, 5.702], [-1.559, 4.475, 1.295], [-1.557, 4.477, 3.196], [-0.007, 3.581, 3.807], [-0.036, 3.563, 0.695], [-1.553, 4.479, 6.377], [-1.585, 4.462, 8.326], [-0.005, 3.584, 8.981], [-0.002, 3.583, 5.691], [3.099, 1.798, 1.286], [3.068, 1.815, 3.171], [4.648, 0.903, 3.831], [4.652, 0.936, 0.687], [3.093, 1.796, 6.38], [3.095, 1.831, 8.276], [4.644, 0.903, 8.963], [4.618, 0.915, 5.775], [1.561, 4.472, 1.291], [1.556, 4.44, 3.235], [3.109, 3.576, 3.823], [3.141, 3.559, 0.623], [1.554, 4.467, 6.387], [1.583, 4.456, 8.342], [3.106, 3.574, 8.96], [3.105, 3.54, 5.709]]}}, "second_layer": {"material": "Al0.1875Ga0.8125N", "cell": "one special quasirandom structure of 32 atoms", "unstrained_a_by_Vegards_law_A": 3.167, "mean_strain_in_plane_percent": -2.05, "strain_along_growth_axis_percent": 1.1, "mean_tensile_stress_in_plane_GPa": -9.9, "mean_bond_lengths_A": {"Al–N": 1.876, "Ga–N": 1.926}, "band_gap_eV": {"HSE06": 3.694, "HSE06 with spin–orbit coupling": 3.693}, "HSE06_valleys_above_conduction_edge_eV": {"Γ": [0.0], "U": [1.72, 1.75, 1.72], "K": [2.28], "M": [2.92, 2.97, 2.92]}, "r2SCAN_splitting_of_top_two_valence_bands_by_strain_and_the_cells_low_symmetry_eV": 0.01, "structure_before_relaxing": {"cell_A": [[6.204, 0.0, 0.0], [-3.102, 5.373, 0.0], [0.0, 0.0, 10.413]], "symbols": ["Al", "N", "Ga", "N", "Ga", "N", "Ga", "N", "Ga", "N", "Ga", "N", "Ga", "N", "Ga", "N", "Al", "N", "Ga", "N", "Ga", "N", "Ga", "N", "Ga", "N", "Al", "N", "Ga", "N", "Ga", "N"], "positions_A": [[-0.0, 1.791, 1.302], [-0.0, 1.791, 3.254], [1.551, 0.895, 3.905], [1.551, 0.895, 0.651], [-0.0, 1.791, 6.508], [-0.0, 1.791, 8.46], [1.551, 0.895, 9.111], [1.551, 0.895, 5.857], [-1.551, 4.477, 1.302], [-1.551, 4.477, 3.254], [-0.0, 3.582, 3.905], [-0.0, 3.582, 0.651], [-1.551, 4.477, 6.508], [-1.551, 4.477, 8.46], [-0.0, 3.582, 9.111], [-0.0, 3.582, 5.857], [3.102, 1.791, 1.302], [3.102, 1.791, 3.254], [4.653, 0.895, 3.905], [4.653, 0.895, 0.651], [3.102, 1.791, 6.508], [3.102, 1.791, 8.46], [4.653, 0.895, 9.111], [4.653, 0.895, 5.857], [1.551, 4.477, 1.302], [1.551, 4.477, 3.254], [3.102, 3.582, 3.905], [3.102, 3.582, 0.651], [1.551, 4.477, 6.508], [1.551, 4.477, 8.46], [3.102, 3.582, 9.111], [3.102, 3.582, 5.857]]}, "structure_after_relaxing": {"cell_A": [[6.204, 0.0, 0.0], [-3.102, 5.373, 0.0], [0.0, 0.0, 10.397]], "symbols": ["Al", "N", "Ga", "N", "Ga", "N", "Ga", "N", "Ga", "N", "Ga", "N", "Ga", "N", "Ga", "N", "Al", "N", "Ga", "N", "Ga", "N", "Ga", "N", "Ga", "N", "Al", "N", "Ga", "N", "Ga", "N"], "positions_A": [[-0.0, 1.789, 1.3], [-0.0, 1.792, 3.18], [1.552, 0.903, 3.887], [1.554, 0.933, 0.688], [0.0, 1.788, 6.511], [-0.0, 1.788, 8.449], [1.553, 0.898, 9.13], [1.551, 0.898, 5.828], [-1.553, 4.476, 1.319], [-1.584, 4.458, 3.262], [-0.0, 3.575, 3.899], [0.0, 3.545, 0.663], [-1.558, 4.475, 6.495], [-1.553, 4.481, 8.443], [-0.0, 3.583, 9.116], [0.0, 3.579, 5.839], [3.102, 1.792, 1.312], [3.102, 1.831, 3.203], [4.652, 0.903, 3.887], [4.65, 0.933, 0.688], [3.102, 1.796, 6.498], [3.102, 1.791, 8.438], [4.651, 0.898, 9.13], [4.653, 0.898, 5.828], [1.553, 4.476, 1.319], [1.585, 4.458, 3.262], [3.102, 3.574, 3.89], [3.102, 3.542, 0.659], [1.558, 4.475, 6.495], [1.553, 4.481, 8.443], [3.102, 3.58, 9.119], [3.102, 3.579, 5.778]]}}, "superlattice_before_relaxing": {"cell_A": [[6.204, 0.0, 0.0], [-3.102, 5.373, 0.0], [0.0, 0.0, 30.944]], "symbols": ["Al", "N", "Al", "N", "Ga", "N", "Ga", "N", "Al", "N", "Al", "N", "Ga", "N", "Ga", "N", "Al", "N", "Ga", "N", "Al", "N", "Ga", "N", "Ga", "N", "Al", "N", "Ga", "N", "Al", "N", "Al", "N", "Al", "N", "Al", "N", "Al", "N", "Al", "N", "Ga", "N", "Ga", "N", "Al", "N", "Al", "N", "Ga", "N", "Ga", "N", "Ga", "N", "Ga", "N", "Ga", "N", "Ga", "N", "Ga", "N", "Al", "N", "Ga", "N", "Ga", "N", "Ga", "N", "Ga", "N", "Al", "N", "Ga", "N", "Ga", "N", "Al", "N", "Ga", "N", "Ga", "N", "Ga", "N", "Al", "N", "Ga", "N", "Ga", "N", "Al", "N"], "positions_A": [[0.003, 1.789, 1.298], [0.032, 1.808, 3.186], [1.555, 0.896, 3.806], [1.553, 0.894, 0.707], [0.01, 1.792, 6.377], [0.005, 1.792, 8.314], [1.558, 0.897, 8.981], [1.589, 0.913, 5.702], [-1.559, 4.475, 1.295], [-1.557, 4.477, 3.196], [-0.007, 3.581, 3.807], [-0.036, 3.563, 0.695], [-1.553, 4.479, 6.377], [-1.585, 4.462, 8.326], [-0.005, 3.584, 8.981], [-0.002, 3.583, 5.691], [3.099, 1.798, 1.286], [3.068, 1.815, 3.171], [4.648, 0.903, 3.831], [4.652, 0.936, 0.687], [3.093, 1.796, 6.38], [3.095, 1.831, 8.276], [4.644, 0.903, 8.963], [4.618, 0.915, 5.775], [1.561, 4.472, 1.291], [1.556, 4.44, 3.235], [3.109, 3.576, 3.823], [3.141, 3.559, 0.623], [1.554, 4.467, 6.387], [1.583, 4.456, 8.342], [3.106, 3.574, 8.96], [3.105, 3.54, 5.709], [0.003, 1.789, 11.53], [0.032, 1.808, 13.417], [1.555, 0.896, 14.038], [1.553, 0.894, 10.939], [-1.559, 4.475, 11.527], [-1.557, 4.477, 13.428], [-0.007, 3.581, 14.039], [-0.036, 3.563, 10.927], [3.099, 1.798, 11.518], [3.068, 1.815, 13.403], [4.648, 0.903, 14.063], [4.652, 0.936, 10.919], [1.561, 4.472, 11.523], [1.556, 4.44, 13.467], [3.109, 3.576, 14.055], [3.141, 3.559, 10.854], [-0.0, 1.789, 16.648], [-0.0, 1.792, 18.528], [1.552, 0.903, 19.235], [1.554, 0.933, 16.036], [0.0, 1.788, 21.858], [-0.0, 1.788, 23.797], [1.553, 0.898, 24.478], [1.551, 0.898, 21.176], [-1.553, 4.476, 16.667], [-1.584, 4.458, 18.61], [-0.0, 3.575, 19.247], [0.0, 3.545, 16.011], [-1.558, 4.475, 21.843], [-1.553, 4.481, 23.791], [-0.0, 3.583, 24.464], [0.0, 3.579, 21.187], [3.102, 1.792, 16.66], [3.102, 1.831, 18.55], [4.652, 0.903, 19.235], [4.65, 0.933, 16.036], [3.102, 1.796, 21.846], [3.102, 1.791, 23.786], [4.651, 0.898, 24.478], [4.653, 0.898, 21.176], [1.553, 4.476, 16.667], [1.585, 4.458, 18.61], [3.102, 3.574, 19.238], [3.102, 3.542, 16.007], [1.558, 4.475, 21.843], [1.553, 4.481, 23.791], [3.102, 3.58, 24.467], [3.102, 3.579, 21.126], [-0.0, 1.789, 27.045], [-0.0, 1.792, 28.926], [1.552, 0.903, 29.632], [1.554, 0.933, 26.433], [-1.553, 4.476, 27.064], [-1.584, 4.458, 29.007], [-0.0, 3.575, 29.644], [0.0, 3.545, 26.408], [3.102, 1.792, 27.058], [3.102, 1.831, 28.948], [4.652, 0.903, 29.632], [4.65, 0.933, 26.433], [1.553, 4.476, 27.064], [1.585, 4.458, 29.007], [3.102, 3.574, 29.635], [3.102, 3.542, 26.404]]}, "superlattice_after_relaxing": {"cell_A": [[6.204, 0.0, 0.0], [-3.102, 5.373, 0.0], [0.0, 0.0, 30.944]], "symbols": ["Al", "N", "Al", "N", "Ga", "N", "Ga", "N", "Al", "N", "Al", "N", "Ga", "N", "Ga", "N", "Al", "N", "Ga", "N", "Al", "N", "Ga", "N", "Ga", "N", "Al", "N", "Ga", "N", "Al", "N", "Al", "N", "Al", "N", "Al", "N", "Al", "N", "Al", "N", "Ga", "N", "Ga", "N", "Al", "N", "Al", "N", "Ga", "N", "Ga", "N", "Ga", "N", "Ga", "N", "Ga", "N", "Ga", "N", "Ga", "N", "Al", "N", "Ga", "N", "Ga", "N", "Ga", "N", "Ga", "N", "Al", "N", "Ga", "N", "Ga", "N", "Al", "N", "Ga", "N", "Ga", "N", "Ga", "N", "Al", "N", "Ga", "N", "Ga", "N", "Al", "N"], "positions_A": [[0.004, 1.789, 1.286], [0.034, 1.808, 3.175], [1.556, 0.895, 3.799], [1.55, 0.895, 0.679], [0.01, 1.793, 6.378], [0.005, 1.792, 8.319], [1.558, 0.898, 8.991], [1.59, 0.914, 5.698], [-1.558, 4.475, 1.275], [-1.556, 4.477, 3.181], [-0.007, 3.581, 3.801], [-0.036, 3.558, 0.668], [-1.554, 4.479, 6.378], [-1.586, 4.462, 8.332], [-0.005, 3.585, 8.992], [-0.002, 3.584, 5.687], [3.098, 1.797, 1.267], [3.067, 1.814, 3.155], [4.647, 0.903, 3.823], [4.655, 0.937, 0.666], [3.094, 1.797, 6.381], [3.095, 1.833, 8.281], [4.644, 0.904, 8.975], [4.617, 0.915, 5.77], [1.559, 4.471, 1.276], [1.555, 4.439, 3.222], [3.109, 3.576, 3.813], [3.14, 3.559, 0.605], [1.555, 4.467, 6.388], [1.584, 4.456, 8.348], [3.106, 3.575, 8.973], [3.105, 3.54, 5.702], [0.003, 1.79, 11.549], [0.033, 1.809, 13.437], [1.552, 0.899, 14.073], [1.553, 0.895, 10.953], [-1.558, 4.476, 11.549], [-1.555, 4.479, 13.456], [-0.008, 3.578, 14.074], [-0.037, 3.564, 10.941], [3.099, 1.798, 11.541], [3.067, 1.813, 13.429], [4.65, 0.906, 14.099], [4.651, 0.937, 10.934], [1.559, 4.474, 11.546], [1.553, 4.441, 13.494], [3.108, 3.577, 14.079], [3.14, 3.56, 10.873], [0.008, 1.792, 16.623], [0.004, 1.792, 18.51], [1.552, 0.902, 19.219], [1.554, 0.933, 15.978], [-0.001, 1.788, 21.85], [-0.0, 1.788, 23.799], [1.554, 0.898, 24.479], [1.551, 0.897, 21.17], [-1.553, 4.477, 16.635], [-1.585, 4.458, 18.588], [-0.0, 3.575, 19.229], [-0.003, 3.543, 15.963], [-1.558, 4.475, 21.838], [-1.553, 4.479, 23.795], [0.001, 3.582, 24.468], [-0.0, 3.579, 21.178], [3.094, 1.795, 16.637], [3.098, 1.832, 18.535], [4.653, 0.903, 19.211], [4.65, 0.934, 16.047], [3.103, 1.796, 21.838], [3.103, 1.791, 23.788], [4.651, 0.897, 24.481], [4.654, 0.898, 21.164], [1.553, 4.466, 16.64], [1.585, 4.454, 18.592], [3.102, 3.574, 19.221], [3.105, 3.539, 15.96], [1.559, 4.476, 21.835], [1.554, 4.48, 23.793], [3.102, 3.579, 24.471], [3.103, 3.579, 21.118], [0.001, 1.788, 27.054], [0.002, 1.789, 28.941], [1.551, 0.902, 29.657], [1.554, 0.933, 26.442], [-1.553, 4.477, 27.073], [-1.585, 4.46, 29.022], [-0.004, 3.572, 29.661], [0.001, 3.545, 26.422], [3.101, 1.791, 27.068], [3.1, 1.83, 28.966], [4.653, 0.906, 29.653], [4.65, 0.932, 26.446], [1.554, 4.475, 27.079], [1.585, 4.458, 29.035], [3.106, 3.573, 29.654], [3.101, 3.541, 26.418]]}, "run_times": ["r²SCAN+rVV10 relaxation of a strained layer in VASP, 2 runs (32 atoms): 785 to 1,366 s each on 16 vCPUs (AMD EPYC).", "r²SCAN and HSE06 levels of a strained layer in VASP, 2 runs (32 atoms): 1,440 to 1,935 s each on 16 vCPUs (AMD EPYC, Intel Xeon).", "r²SCAN levels of a strained layer, without and with spin–orbit coupling, in VASP, 2 runs (32 atoms): 1,033 to 1,133 s each on 16 vCPUs (AMD EPYC, Intel Xeon).", "r²SCAN relaxation of the superlattice in VASP, 2 runs (96 atoms): 1,712 to 2,609 s each on 60 vCPUs (Intel Xeon)."]}